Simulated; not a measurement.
{"title": "A matched pair for the selective deposition of TaN: Ta(NMe₂)₅, with BuSH as the inhibitor, on Cu(111) and on SiO₂", "precursor": "Ta(NMe₂)₅ [pentakis(dimethylamido)tantalum]", "inhibitor": "BuSH [butanethiol]", "co-reactant": "NH₃ [ammonia]", "series": ["Selective deposition: each precursor, after BuSH [butanethiol], on two surfaces. The first is bare Cu(111), and the second is amorphous SiO₂ with 4.1 OH per nm²", "Selective deposition: Ta(NMe₂)₅ [pentakis(dimethylamido)tantalum], after each inhibitor, on two surfaces. The first is bare Cu(111), and the second is amorphous SiO₂ with 4.1 OH per nm²"], "method": "Plane-wave PAW DFT, on periodic slabs. Learned potentials quenched any glass and proposed the poses and paths, and r²SCAN+rVV10 refined the lowest, so it gives the structures, bond lengths and charges. The other functionals' energies are single points on those structures, with hybrids only where the slab has a gap. A lower pose or path may exist, and only a few sorts of first reaction were searched. On a layer those were up to three sorts at what is left of the surface, and one attack on the inhibitor.", "known_errors": "Such calculations failed our test of whether they predict a measured selectivity. A kinetic rule, which we fixed beforehand, turned their energies into a call of growth on one surface, on the other, or with no selectivity. It was right for 22 of 50 published cases (44%), where always saying “no selectivity” is right for 25. Of the 25 selective cases it got 6 and had 3 backwards, and it called 9 of the other 25 selective. Where all the functionals agreed it was right for 19 of 38. On 24 further cases it got 11, as does that same guess. This tests the slabs, the energies and that rule together, and says nothing of any one energy's accuracy. The simpler comparisons of rates that are given here weren't tested themselves, and neither they nor the methods' agreement should be read as a forecast of whether or where a film grows. Each surface is one small, ideal patch, which is taken to stay as it is. A rate is that of the most reactive site that was found, however scarce, so a face with few such sites can seem as reactive as one with many. Steps, grain boundaries, dirt, later reactions, the precursor's decomposition in the gas and the growth of nuclei are left out, so a ratio of first steps' rates isn't a film's selectivity. This method's transition states missed our check against measurements: r²SCAN+rVV10 put 18 of 19, mostly of small molecules on silicon and metals, lower against the gas than experiments do, and was off by 0.38 eV on average (76% of their mean size, or 3.7 decades in a rate at 250 °C), and rev-vdW-DF2 by 0.30 eV (59%). A second check judged r²SCAN+rVV10's mean errors by pass marks that we fixed beforehand. Its measurements are mostly of small molecules, and its desorptions mostly of weakly bound ones, near 200 K. The 55 free-energy barriers to desorption from metals were 22% off, mostly too high, which passes, but is no better than guessing one value for all (rev-vdW-DF2 was 30% off, mostly too low, and misses). Without Au and Ag r²SCAN+rVV10's error is 32%, which would miss. The 31 on bare oxides and graphite were 18% off, which passes (rev-vdW-DF2 was 29% off, and misses). The 20 prefactors of desorption were 1.5 decades off, mostly too high, which only just passes, but is no better than guessing one value for all. The 16 free-energy barriers to a first reaction on metals were 26% off, mostly too low, which misses (rev-vdW-DF2 was 26% off, mostly too low, and misses). The 14 free-energy barriers to a layer's decomposition on metals were 51% off, mostly too high, which misses, and is no better than guessing one value for all (rev-vdW-DF2 was 50% off, and misses). The worst was four times too high, in a perfect layer that left its fragments no free site, and 3 more layers gave no value. The 10 chances that a precursor reacts at a collision were 4.2 decades off, too high in 8, which misses, and is no better than guessing one value for all (rev-vdW-DF2 was 4.0 decades off, too high in 8, and misses). About half of those references are our estimates from the dose that saturates a face, whereas the calculation is for its best site. The 12 chances that H₂ or CH₄ reacts at a collision with a metal were 1.6 decades off, too high in 12, which passes (rev-vdW-DF2 was 1.0 decades off, too high in 10, and passes). The 43 full layers' densities were 27% off, which misses. On metals the outcome was right for 42 of 43 molecules that react on heating, and 18 of 27 that leave whole, which misses. Another 5 of its slowest cases hadn't ended. No rate was checked for a precursor of Mo, Ru or Hf, on a native oxide, or for any precursor on a layer. The SiO₂ slab isn't in its lowest form. The values here count from the slab as it was prepared, unless they say otherwise.", "definitions": "Energies are electronic ones, in eV, with no zero-point term. A binding energy, a top and a reaction energy count from the surface and the molecule apart, and are negative where they lie lower. A reaction's top is its highest saddle, or what stands in for one, and its products may lie higher still. Its barrier is that top above the whole molecule's bound state, as it's given. No barrier was searched between that state and the gas or a path's start, so the desorption barrier is taken as the binding's size. A reaction's values are those of the site where its path was followed, and its product may lie lower at another. A table of the fastest reaction's rates takes each method's own fastest at each temperature. But on a layer each reaction's way in from the gas was followed too, and gives the top where it's the harder step. A layer's loss counts from the intact layer, with any co-reactant apart. It's that of one of the better-held molecules, so a weaker one may go sooner, and the last ones later. A method that has no value for it is given r²SCAN+rVV10's in the fates. Those and the uptakes are a freshly dosed layer's, before any co-reactant. A star marks what is bound to the surface, and ·H a molecule or ligand that has taken up a hydrogen.", "rates": {"about": "Rates are by transition-state theory, from each named method's energies on r²SCAN+rVV10's structures, with a value for each temperature. The spread is the range of the methods' logarithms. rev-vdW-DF2 and optB88-vdW are close kin, so their agreement shows little. Gases are ideal, with their translation, rigid rotation, symmetry number and spin. Calculated vibrations are r²SCAN+rVV10's harmonic ones, of the whole molecule and of the surface's light atoms that it engages. A small imaginary one counts as real, and any under 50 cm⁻¹ is raised to that. Estimated vibrations come from a rule of ours, which turns a gas's rigid motions into soft vibrations and is fitted to calculated ones, so their prefactors are only typical ones. On 919 calculated states, most of them outside that fit, it misses the free energy's thermal part by 12% on average (about 13-fold in a rate at 280 °C), and by far more with bulky ligands, so it's shifted to match a like calculated state where there is one. For a bulky precursor that is bonded or reacting on an insulator's layer, that shift instead comes from fits of ours to how tightly its structure is held, made on about 4,000 calculated states. With each face left out in turn, they miss those states' thermal part by 5% on average (about threefold in a rate at 250 °C). They're less sure in the most crowded states, and at a top that is no saddle. On a conductor's layer the same fits are used, and are less sure, since they were made on insulators. They're corrected there by half of their mean miss on the clean face, for that precursor or else for others. Every site is taken to cover 0.2 nm², to match the calculated one, to ignore its neighbours and to trap each molecule that strikes it while it's empty. Desorption follows from that by detailed balance. “At once” marks a constant over kT/h, about 10¹³ s⁻¹, where this theory fails and no spread is given. A reaction's rate is how fast an unreacted site is converted for good, if that were its only reaction. A product can fall back until its by-product leaves, or until a further step uses it up, which is assumed to take a second. Only the time that a site spends unreacted is counted, so a rate can exceed that step's. A layer's group that leaves as a molecule counts as lost only once it's in the gas. An H atom that splits off an arriving molecule on a metal is assumed not to return. The rate includes the wait for a molecule, so it can't exceed the collisions, and methods that all reach that limit may still differ on the barrier. Tunnelling, other conformers and a weakly bound molecule's free gliding are left out, so the spread isn't the whole error. These are single steps on an ideal face, and not rates of growth.", "celsius": [150, 250, 350], "pressures_Pa": {"precursor": 10, "inhibitor": 100, "co-reactant": 100}}, "surfaces": {"Cu(111)": {"is": "bare Cu(111)", "work_function_eV": {"r²SCAN+rVV10": 4.93}}, "SiO₂": {"is": "amorphous SiO₂ with 4.1 OH per nm²", "note": "This is one patch of 1.5 nm² of one glass, whose sites differ from each other and from other patches'. It has strained small rings, and hollows about 5 Å deep.", "slab's_band_edges_from_the_vacuum_eV": {"r²SCAN+rVV10": {"highest_filled": -8.15, "lowest_empty": -1.93}, "HSE06-D3(BJ)": {"highest_filled": -9.09, "lowest_empty": -1.75}}}}, "precursor_on_the_clean_surfaces": {"Cu(111)": {"cell": "0.88 nm², 64 atoms before the gas, 4×4 k-points and 510 eV", "doubts": ["Some of these results are doubtful; see the notes after them."], "whole_molecule": {"held_by": "no bond or hydrogen bond, going by distances", "shortest_distances_Å": {"its H to the face's Cu": 2.33}, "bader_charge_of_the_bound_molecule_e": 0.0, "binding_energy_eV": {"r²SCAN+rVV10": -1.32, "rev-vdW-DF2": -1.03, "optB88-vdW": -1.34, "spread": "0.31 eV (23%)"}, "vibrations": "calculated", "desorption": {"log10_prefactor_per_second_at_250_C": 18.3, "log10_rate_constant_per_second": {"r²SCAN+rVV10": [2.8, 5.8, 7.8], "rev-vdW-DF2": [6.3, 8.6, 10.1], "optB88-vdW": [2.6, 5.6, 7.6], "spread": [3.7, 3.0, 2.5]}}}, "fastest_reaction_by_r²SCAN+rVV10_at_250_C": {"equation": "Ta(NMe₂)₅ → C₁₀H₂₉N₅Ta* + H*, by C–H scission", "doubts": ["Some of these results are doubtful; see the notes after them."], "sort": "scission of one of its C–H bonds", "lengths_at_its_top_Å": {"C–H, parting": 1.8}, "bader_charge_of_the_gas's_atoms_at_its_end_e": -0.24, "reaction_energy_eV": {"r²SCAN+rVV10": -0.87, "rev-vdW-DF2": -0.47, "optB88-vdW": -0.72, "spread": "0.40 eV (46%)"}, "vibrations": "calculated", "log10_prefactor_per_second_at_250_C": 12.7, "notes_on_the_results": {"doubts": ["By r²SCAN+rVV10 at 250 °C its H could return within a second, so its rate holds only if that H is carried off.", "On its path the molecule comes near its periodic image, so the values include that contact."]}}, "other_reactions": [{"equation": "Ta(NMe₂)₅ → Ta(NMe₂)₄* + NMe₂*", "doubts": ["Some of these results are doubtful; see the notes after them."], "r²SCAN+rVV10": {"reaction_energy_eV": -0.8}, "notes_on_the_results": {"doubts": ["At 250 °C its product mostly falls back.", "On its path the molecule comes near its periodic image, so the values include that contact."]}}], "notes_on_the_results": {"doubts": ["The bound molecule comes within 2.6 Å of its periodic image, so its energy includes that contact."]}}, "SiO₂": {"cell": "1.45 nm², 101 atoms before the gas, 1×1 k-points and 540 eV", "whole_molecule": {"held_by": "2 hydrogen bonds between its N and the face's H", "shortest_distances_Å": {"its N to the face's H": 1.66}, "its_most_stretched_bond": "Ta–N, by 6%", "bader_charge_of_the_bound_molecule_e": 0.17, "binding_energy_eV": {"r²SCAN+rVV10": -1.24, "rev-vdW-DF2": -1.12, "optB88-vdW": -1.49, "HSE06-D3(BJ)": -1.28, "ωB97M-V": -1.2, "spread": "0.37 eV (30%)"}, "vibrations": "calculated", "desorption": {"log10_prefactor_per_second_at_250_C": 19.8, "log10_rate_constant_per_second": {"r²SCAN+rVV10": [5.8, 8.5, 10.3], "rev-vdW-DF2": [7.3, 9.7, 11.3], "optB88-vdW": [2.9, 6.1, 8.3], "HSE06-D3(BJ)": [5.3, 8.1, 10.0], "ωB97M-V": [6.3, 8.9, 10.6], "spread": [4.4, 3.6, 3.0]}}}, "fastest_reaction_by_r²SCAN+rVV10_at_250_C": {"equation": "O–H* + Ta(NMe₂)₅ → O–Ta(NMe₂)₄* + HNMe₂", "doubts": ["Some of these results are doubtful; see the notes after them."], "sort": "exchange of its NMe₂ with the face's O–H", "lengths_at_its_top_Å": {"O–H, parting": 1.13, "H–N, forming": 1.36, "Ta–O, forming": 3.22}, "reaction_energy_with_the_by_product_in_the_gas_eV": {"r²SCAN+rVV10": -1.57, "rev-vdW-DF2": -1.45, "optB88-vdW": -1.75, "HSE06-D3(BJ)": -1.73, "ωB97M-V": -1.64, "spread": "0.30 eV (19%)"}, "vibrations": "calculated", "log10_prefactor_per_second_at_250_C": 12.9, "notes_on_the_results": {"doubts": ["Another proposed path, which might be lower, came to nothing in DFT."]}}}}, "inhibitor_on_the_clean_surfaces": {"Cu(111)": {"cell": "0.88 nm², 64 atoms before the gas, 4×4 k-points and 510 eV", "whole_molecule": {"held_by": "1 bond between its S and the face's Cu", "shortest_distances_Å": {"its S to the face's Cu": 2.34}, "bader_charge_of_the_bound_molecule_e": 0.05, "binding_energy_eV": {"r²SCAN+rVV10": -1.14, "rev-vdW-DF2": -0.9, "optB88-vdW": -1.0, "spread": "0.24 eV (21%)"}, "vibrations": "calculated", "desorption": {"log10_prefactor_per_second_at_250_C": 17.3, "log10_rate_constant_per_second": {"r²SCAN+rVV10": [4.6, 7.0, 8.7], "rev-vdW-DF2": [7.4, 9.3, 10.6], "optB88-vdW": [6.3, 8.4, 9.9], "spread": [2.8, 2.3, 1.9]}}}, "fastest_reaction_by_r²SCAN+rVV10_at_250_C": {"equation": "BuSH → SBu* + H*, by S–H scission", "doubts": ["Some of these results are doubtful; see the notes after them."], "sort": "scission of its S–H bond", "lengths_at_its_top_Å": {"S–H, parting": 1.67}, "bader_charge_of_the_gas's_atoms_at_its_end_e": -0.68, "vibrations": "calculated", "log10_prefactor_per_second_at_250_C": 13.1, "notes_on_the_results": {"doubts": ["Its reaction energy is that of a lower form of the product, to which no way was calculated."]}}, "other_reactions": [{"equation": "BuSH → SH* + C₄H₉*", "doubts": ["Some of these results are doubtful; see the notes after them."], "notes_on_the_results": {"doubts": ["At 250 °C its product mostly falls back.", "Its reaction energy is that of a lower form of the product, to which no way was calculated."]}}]}, "SiO₂": {"cell": "1.45 nm², 101 atoms before the gas, 1×1 k-points and 540 eV", "whole_molecule": {"held_by": "2 hydrogen bonds between its S and the face's H", "shortest_distances_Å": {"its S to the face's H": 2.17}, "bader_charge_of_the_bound_molecule_e": 0.09, "binding_energy_eV": {"r²SCAN+rVV10": -0.94, "rev-vdW-DF2": -0.9, "optB88-vdW": -1.14, "HSE06-D3(BJ)": -1.03, "ωB97M-V": -0.94, "spread": "0.24 eV (26%)"}, "vibrations": "calculated", "desorption": {"log10_prefactor_per_second_at_250_C": 17.4, "log10_rate_constant_per_second": {"r²SCAN+rVV10": [7.6, 9.5, 10.8], "rev-vdW-DF2": [8.1, 9.9, 11.1], "optB88-vdW": [5.2, 7.5, 9.1], "HSE06-D3(BJ)": [6.5, 8.6, 10.0], "ωB97M-V": [7.6, 9.5, 10.8], "spread": [2.9, 2.4, 2.0]}}}, "fastest_reaction_by_r²SCAN+rVV10_at_250_C": {"equation": "OH* + BuSH → SBu* + H₂O", "sort": "condensation of its S–H with the face's O–H group", "lengths_at_its_top_Å": {"S–H, parting": 1.68, "Si–O, parting": 1.74, "H–O, forming": 1.16, "Si–S, forming": 2.47}, "desorption_barrier_of_the_by_product_eV": {"r²SCAN+rVV10": 0.2, "rev-vdW-DF2": 0.06, "optB88-vdW": 0.13, "HSE06-D3(BJ)": 0.06, "ωB97M-V": 0.17, "spread": "0.14 eV (70%)"}, "vibrations": "calculated", "log10_prefactor_per_second_at_250_C": 11.9}, "other_reactions": [{"equation": "BuSH → SBu* + H*, by S–H scission, opening one of the face's Si–O bonds", "notes_on_the_results": {"doubts": ["At 250 °C its product mostly falls back.", "A path with a saddle 0.12 eV lower was passed over, for its poorer product or its other stages."]}}]}}, "inhibitor_layers": {"Cu(111)": {"form": "a layer of C₄H₉S from BuSH, held by S–Cu bonds (BuSH → C₄H₉S* + ½ H₂)", "molecules_in_the_cell": 9, "molecules_per_nm2": 6.1, "height_Å": 7.9, "bonds_to_the_face": {"S–Cu": {"for_each_molecule": 3.0, "mean_Å": 2.31}}, "share_of_the_face_hidden_from_above": 0.97, "widest_opening_from_above_Å": 0.4, "widest_opening_with_one_missing_Å": 2.2, "energy_of_adding_the_first_eV": {"r²SCAN+rVV10": -1.59, "rev-vdW-DF2": -1.2, "optB88-vdW": -1.23, "spread": "0.39 eV (25%)"}, "loss_by_heat": {"equation": "C₄H₉S* → C₄H₉* + S*", "doubts": ["Some of these results are doubtful; see the notes after them."], "reaction_energy_eV": {"r²SCAN+rVV10": 1.39, "rev-vdW-DF2": 1.29, "optB88-vdW": 1.25, "spread": "0.14 eV (10%)"}, "vibrations": "calculated and estimated", "log10_rate_of_crossing_its_top_per_molecule_per_second": {"r²SCAN+rVV10": [-5.1, -1.6, 0.7], "rev-vdW-DF2": [-3.7, -0.5, 1.7], "optB88-vdW": [-3.4, -0.3, 1.9], "spread": [1.7, 1.3, 1.2]}, "notes_on_the_results": {"doubts": ["By r²SCAN+rVV10 at 250 °C its product mostly falls back, so its rate of crossing is an upper limit on its decomposing by this path.", "In C₄H₉S* → C₄H₉* + S* nothing was followed to the gas. Its products lie where the path ended, which may be far above their lowest places. So the molecule may decompose nearly as fast as it crosses that top."]}}, "loss_by_NH₃": {"equation": "C₄H₉S* + NH₃ → BuSH + NH₂*", "doubts": ["Some of these results are doubtful; see the notes after them."], "note": "In r²SCAN+rVV10 its top is crossed far faster than this, and the rate is set by the escape of what leaves.", "reaction_energy_with_the_by_product_adsorbed_eV": {"r²SCAN+rVV10": 1.55, "rev-vdW-DF2": 1.51, "optB88-vdW": 1.47, "spread": "0.08 eV (5%)"}, "reaction_energy_with_the_by_product_in_the_gas_eV": {"r²SCAN+rVV10": 2.44, "rev-vdW-DF2": 2.21, "optB88-vdW": 2.37, "spread": "0.23 eV (9%)"}, "vibrations": "calculated", "log10_rate_per_molecule_per_second": {"r²SCAN+rVV10": [-20.7, -15.4, -11.8], "rev-vdW-DF2": [-18.0, -13.3, -10.6], "optB88-vdW": [-19.9, -14.7, -11.3], "spread": [2.7, 2.1, 1.2]}, "notes_on_the_results": {"doubts": ["A stretch of its way has no located saddle, and a higher one may lie there.", "This is of NH₃'s binding. No bound state of the whole molecule was found."]}}}, "SiO₂": {"form": "a layer of C₄H₉S from BuSH, held by S–Si bonds, in place of some of the face's OH (BuSH + OH* → C₄H₉S* + H₂O)", "molecules_in_the_cell": 5, "molecules_per_nm2": 3.4, "height_Å": 3.5, "bonds_to_the_face": {"S–Si": {"for_each_molecule": 1.0, "mean_Å": 2.11}}, "share_of_the_face_hidden_from_above": 0.94, "widest_opening_from_above_Å": 1.6, "widest_opening_with_one_missing_Å": 2.4, "face's_protons_left_in_the_cell": {"O–H": 1}, "energy_of_adding_the_first_eV": {"r²SCAN+rVV10": 0.24, "rev-vdW-DF2": 0.19, "optB88-vdW": 0.06, "HSE06-D3(BJ)": 0.06, "ωB97M-V": 0.2, "spread": "0.18 eV (75%)"}, "notes_on_the_results": {"doubts": ["By r²SCAN+rVV10 this form wouldn't be taken up in 100 s at 100 Pa and then stay for a second, between 100 and 300 °C, so the layer may not form.", "At 200 °C, with the inhibitor at 100 Pa and what it gives off at 0.1 Pa, this layer's free energy is about 1.7 eV a cell above that of the clean face, by r²SCAN+rVV10 and a lone molecule's thermal terms. So it would fill only with more of the inhibitor, or less of that gas."]}}}, "precursor_on_a_full_layer": {"Cu(111)": {"note": "These take the layer as given, though r²SCAN+rVV10 doesn't show it to stay at 350 °C.", "cell": "1.48 nm², with 234 atoms in the slab and its layer, 2×2 k-points and a cutoff of 510 eV", "whole_molecule": {"held_by": "no bond or hydrogen bond, going by distances", "shortest_distances_Å": {"its H to an inhibitor's H": 2.27}, "height_of_its_Ta_above_the_undisturbed_layer's_highest_heavy_atom_Å": 4.7, "bader_charge_of_the_bound_molecule_e": 0.0, "binding_energy_eV": {"r²SCAN+rVV10": -0.5, "rev-vdW-DF2": -0.47, "optB88-vdW": -0.74, "spread": "0.27 eV (54%)"}, "vibrations": "estimated", "desorption": {"log10_rate_constant_per_second": {"r²SCAN+rVV10": ["at once", "at once", "at once"], "rev-vdW-DF2": ["at once", "at once", "at once"], "optB88-vdW": [12.2, "at once", "at once"]}}}}, "SiO₂": "It wasn't calculated, since this layer isn't shown to stay at any of these temperatures, by any of the methods."}, "precursor_on_a_layer_with_one_molecule_missing": {"Cu(111)": {"note": "These take the layer as given, though r²SCAN+rVV10 doesn't show it to stay at 350 °C.", "cell": "1.48 nm², with 220 atoms in the slab and its layer, 2×2 k-points and a cutoff of 510 eV", "whole_molecule": {"held_by": "no bond or hydrogen bond, going by distances", "shortest_distances_Å": {"its Ta to an inhibitor's H": 3.33}, "height_of_its_Ta_above_the_undisturbed_layer's_highest_heavy_atom_Å": 3.7, "bader_charge_of_the_bound_molecule_e": 0.01, "binding_energy_eV": {"r²SCAN+rVV10": -0.6, "rev-vdW-DF2": -0.49, "optB88-vdW": -0.81, "spread": "0.32 eV (53%)"}, "vibrations": "estimated", "desorption": {"log10_rate_constant_per_second": {"r²SCAN+rVV10": ["at once", "at once", "at once"], "rev-vdW-DF2": ["at once", "at once", "at once"], "optB88-vdW": [11.4, 13.0, "at once"]}}}, "other_reactions": [{"equation": "Ta(NMe₂)₅ → Ta(NMe₂)₄* + NMe₂*", "doubts": ["Some of these results are doubtful; see the notes after them."], "notes_on_the_results": {"doubts": ["At 250 °C its product mostly falls back.", "Its saddle wasn't followed down to the reactants and the products.", "Its product has a CuTaC₁₀H₃₀N₅ with no bond to the face or the layer. Whether that would stay wasn't calculated.", "The search drew one of the face's own Cu atoms 7.6 Å up, and the energies include that. No barrier to that was calculated.", "The search drew one of the face's own Cu atoms 8.2 Å up in the products, and the energies include that. No barrier to that was calculated."]}}]}, "SiO₂": "It wasn't calculated, since this layer isn't shown to stay at any of these temperatures, by any of the methods."}, "comparison": {"about": "These are calculated steps on ideal slabs, and no forecast of whether or where a film grows, even where the methods agree. A rule that we built on such steps called 22 of 50 published cases of selective deposition rightly (44%), where always saying “no selectivity” gets 25. What follows comes from the same states as the rates above. The precursor's uptake is how often an empty site gains it for at least a second. Where the bound molecule stays that long, every collision is assumed to count, less any that a calculated saddle before that state turns back. Otherwise it's the collisions times the chance of its likeliest reaction that leaves its central atom there. It has a range where a product can fall back or carry that atom off, or where the whole molecule, if it ignored its neighbours, would fill most sites but leaves within a second, as the further step that uses that state up takes a second or no time. Where r²SCAN+rVV10 has a by-product leave within that second, its calculated exit is the further step, and gives no range. By our own criterion the inhibitor stays where a lone molecule takes the layer's form within 100 s at 100 Pa, and then can't return to the gas within a second. A form that loses an H to a metal, or an acidic one to a bare metallic nitride's N or a metal's adsorbed O (whose hop to the metal is assumed), stays instead unless it's over 0.2 eV uphill in free energy, with that H adsorbed or gone as H₂ at 0.1 Pa, and always where we lack the H's energy. The layer is then taken to be complete, unless heat removes one of its molecules, or takes one over the top of a scission on a metal (other than a β hydrogen's), within a second, which may only thin it, and the precursor then has no rate. Nor has it where a form that wouldn't last crosses such a top, or loses one of two fragments other than H, sooner than it returns to the gas. Otherwise, where no form stays the surface is taken to be clean, though a few molecules may still break there, and where only another form does, whose layer wasn't calculated, the precursor has no rate. A layer is full by our own cut-off on what a further molecule gains, and a missing molecule's site is as it was before the inhibitor came. Further bonds, cross-links and reactions of a molecule's leftover ligands are left out, and only a few sorts of loss were searched. A form that has given off a by-product is assumed not to return, though on a hydroxylated oxide it might, by taking a neighbouring OH's proton.", "the_inhibitor's_fate": {"Cu(111)": {"r²SCAN+rVV10": ["stays", "stays", "may decompose"], "rev-vdW-DF2": ["stays", "stays", "may decompose"], "optB88-vdW": ["stays", "stays", "thins or decomposes"]}, "SiO₂": {"r²SCAN+rVV10": ["reacts too slowly to stay", "reacts too slowly to stay", "reacts too slowly to stay"], "rev-vdW-DF2": ["reacts too slowly to stay", "reacts too slowly to stay", "reacts too slowly to stay"], "optB88-vdW": ["reacts too slowly to stay", "reacts too slowly to stay", "reacts too slowly to stay"], "HSE06-D3(BJ)": ["reacts too slowly to stay", "reacts too slowly to stay", "reacts too slowly to stay"], "ωB97M-V": ["reacts too slowly to stay", "reacts too slowly to stay", "reacts too slowly to stay"]}}, "log10_of_the_precursor's_uptake_on_Cu(111)_over_that_on_SiO₂": {"without the inhibitor": {"r²SCAN+rVV10": [0.0, 0.0, -0.2], "rev-vdW-DF2": [-0.9, -1.8, -2.3], "optB88-vdW": [0.0, -0.1, -0.5], "spread": [0.9, 1.8, 2.1]}}, "at_250_C": {"the inhibitor": "By r²SCAN+rVV10, on Cu(111) the inhibitor stays, and on SiO₂ it reacts too slowly to stay. On Cu(111) heat breaks up a better-held molecule of the layer in very roughly 10^2 s (C₄H₉S* → C₄H₉* + S*, +1.4 eV), though its fragments lie so high, where its path ended, that they would nearly always rejoin. What that leaves can differ from the calculated gap.", "without the inhibitor": "By r²SCAN+rVV10, on Cu(111) the precursor is taken up by reacting (Ta(NMe₂)₅ → C₁₀H₂₉N₅Ta* + H*, by C–H scission), at about 10^4 s⁻¹. On Cu(111) that holds only if the H that it loses doesn't return, which is unlikely unless it reacts further, as the step is uphill in free energy even with that H gone as H₂. On SiO₂ the precursor is taken up by reacting (O–H* + Ta(NMe₂)₅ → O–Ta(NMe₂)₄* + HNMe₂), at about 10^4 s⁻¹. Its calculated uptake is within tenfold on the two by r²SCAN+rVV10 and optB88-vdW, but at least tenfold faster on SiO₂ by rev-vdW-DF2. It's over 1 s⁻¹ on both by all 3 methods."}}, "run_times": {"about": "Measured hours of all the calculations that this pair draws on, most of which other records share. A card is a GPU.", "programs": ["dft", "dft", "PET-MAD-S 1.6.0", "dft-python", "simple-dftd3 1.7"], "r²SCAN+rVV10": {"core_hours": 2163.8}, "rev-vdW-DF2": {"core_hours": 222.7}, "optB88-vdW": {"core_hours": 222.47}, "HSE06-D3(BJ)": {"core_hours": 6.88, "card_hours": 0.09}, "ωB97M-V": {"core_hours": 12.23, "card_hours": 0.15}, "searches, and other runs": {"core_hours": 1025.72, "card_hours": 0.26}}}